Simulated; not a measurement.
{"formula": "MgTi", "space_group": "P4/nmm", "property": "electric field gradients and quadrupole couplings", "method": {"name": "r²SCAN", "program": "dft", "known_error": "In our tests on 74 crystals, 83 quadrupole couplings of various elements lay typically 10% from the measured ones, and within 25% four times in five, though small ones can be far off."}, "notes": ["The gradients are for atoms at rest. Vzz is the tensor's principal value of largest size. A coupling is the size of eQVzz/h, for the isotope's tabulated quadrupole moment Q (Stone, IAEA, INDC(NDS)-0833, 2021)."], "caution": "Some of these results are doubtful; see the notes after them.", "structure": {"origin_choice": 2, "cell": {"a": 2.884, "c": 9.348}, "sites": [["Mg", "2c", 0.25, 0.25, 0.1342], ["Ti", "2c", 0.25, 0.25, 0.6037]], "relaxed_in": "r²SCAN", "starting_structure": "a calculated one from the Alexandria database"}, "values": {"sites": {"Mg": {"Vzz_1e21_V_per_m2": -0.9, "asymmetry": 0.0, "isotope": "25Mg", "quadrupole_coupling_size_MHz": 4.31, "highest_NQR_line_MHz": 1.29}, "Ti": {"Vzz_1e21_V_per_m2": -0.64, "asymmetry": 0.0, "Vzz_axis": "along c", "isotope": "49Ti", "quadrupole_coupling_size_MHz": 3.83, "highest_NQR_line_MHz": 0.82}}}, "ground_state": {"method": "r²SCAN", "program": "dft", "energy_above_hull_meV_per_atom": 28, "magnetic_order": "none"}, "notes_on_the_results": {"notes": ["At Mg, a coarser mesh of k-points may change the gradient by up to a quarter, or by 0.04 × 10²¹ V/m² where it is small."]}, "run_times": {"this_property": ["r²SCAN single point with electric field gradients (4 atoms, 12,544 k-points): 9 s on 16 vCPUs (AMD EPYC).", "r²SCAN single point with electric field gradients (4 atoms, 4,704 k-points): 28 s on 4 vCPUs (Intel Xeon).", "Together these used 4.3 vCPU-minutes."]}}